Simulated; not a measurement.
{"formula": "Ti8Bi9", "space_group": "P4/nmm", "property": "relaxed structure and formation energy", "method": {"name": "r²SCAN", "program": "dft", "known_error": "On compounds other than oxides and halides in our tests, it missed measured formation enthalpies by 0.06 eV per atom and volumes by 1.6% on average. Its competing phases and elements may have used one too. Put on one zero, their energies agreed within 0.13 meV per atom in nine of ten, but about one magnetic run in fifty ended in another state."}, "notes": ["A learned potential took the relaxation's first steps, and DFT finished it. No distortion of lower symmetry was looked for, except any that an order of spins or orbitals brings, so the crystal may be unstable against one.", "The hull is built from a list of measured and predicted phases of these elements, in the same method. Most of those were relaxed by a learned potential and then loosely by DFT, which in a few left the potential's cell as it was.", "In our tests the cohesive energies of 22 transition metals missed by 0.4 eV per atom on average, and a compound carries its elements' errors in proportion.", "Without spin–orbit coupling, which lowers free atoms of Tl, Pb, Bi and Po, the cohesive energy is too high.", "The states at the Fermi level are averaged over about 0.1 eV.", "A label such as Ti1 counts that element's sites, in the structure's order.", "The formation energy is relative to ω-Ti (lower in r²SCAN than its usual form) and rhombohedral Bi.", "Our list of phases has no other structure of this formula, so none was compared.", "r²SCAN can give a metal moments that are too large, or that the real one lacks, and can choose the wrong order."], "caution": "Some of these results are doubtful; see the notes after them.", "structure": {"origin_choice": 2, "cell": {"a": 10.294, "c": 7.429}, "sites": [["Ti", "2c", 0.25, 0.25, 0.0799], ["Ti", "2c", 0.25, 0.25, 0.5798], ["Ti", "4d", 0, 0, 0], ["Ti", "8i", 0.25, 0.6102, 0.1541], ["Bi", "2b", 0.75, 0.25, 0.5], ["Bi", "8i", 0.25, 0.0118, 0.8127], ["Bi", "8j", 0.0853, 0.0853, 0.3472]], "relaxed_in": "r²SCAN", "before_relaxation": {"source": "a calculated one from the Materials Project", "space_group": "P4/nmm", "origin_choice": 2, "cell": {"a": 10.289, "c": 7.431}, "sites": [["Ti", "2c", 0.25, 0.25, 0.0814], ["Ti", "2c", 0.25, 0.25, 0.5747], ["Ti", "4d", 0, 0, 0], ["Ti", "8i", 0.25, 0.6075, 0.1504], ["Bi", "2b", 0.75, 0.25, 0.5], ["Bi", "8i", 0.25, 0.0135, 0.8095], ["Bi", "8j", 0.0855, 0.0855, 0.3458]]}}, "values": {"formation_energy_eV_per_atom": -0.229, "energy_above_hull_meV_per_atom": 0, "cohesive_energy_eV_per_atom": 3.64, "band_gap_eV": 0.0, "states_at_fermi_level_per_eV_per_atom": 0.54, "unenhanced_sommerfeld_coefficient_mJ_per_K2_per_mol_of_atoms": 1.28, "density_g_per_cm3": 9.55, "volume_Å3_per_atom": 23.15, "magnetic_order": "antiferromagnetic", "kind_of_order_is_decided_in_this_method": false, "net_moment_μB_per_formula_unit": 0.0, "formation_energy_with_spin_orbit_eV_per_atom": -0.192, "band_gap_with_spin_orbit_eV": 0.0, "states_at_fermi_level_with_spin_orbit_per_eV_per_atom": 0.55, "dimensions_of_bonding": 3, "is_polar": false, "nearest_neighbours_Å": {"Ti–Bi": 2.83}, "neighbours": {"Ti1": "8 Bi (4 at 3.11 and 4 at 3.15 Å) [distorted square antiprism]", "Ti2": "8 Bi (4 at 2.96 and 4 at 3.00 Å) [square antiprism]", "Ti3": "6 Bi (2 at 2.86 and 4 at 2.93 Å) and 4 Ti at 3.04 Å", "Ti4": "6 Bi at 2.83 to 3.07 Å and 5 Ti (1 at 2.88, 2 at 3.04 and 2 at 3.06 Å)", "Bi1": "4 Ti at 2.95 Å", "Bi2": "7 Ti at 2.83 to 3.15 Å", "Bi3": "5 Ti at 2.86 to 3.11 Å and 3 Bi (1 at 3.36 and 2 at 3.39 Å)"}, "lowest_mixture_of_other_formulas": [{"formula": "Ti5Bi4", "space_group": "I4/m", "share_of_atoms": 0.618, "formation_energy_eV_per_atom": -0.259, "structure_is_from": "Alexandria"}, {"formula": "TiBi2", "space_group": "I4/mcm", "share_of_atoms": 0.382, "formation_energy_eV_per_atom": -0.164, "structure_is_by_analogy": true}], "energy_above_that_mixture_meV_per_atom": -6}, "notes_on_the_results": {"notes": ["The values with spin–orbit coupling rest on a further run, with no atom moved and the spins started along c. All the others leave it out. In our tests on four compounds of Pb, formation energies lay 0.12 eV per atom below measured enthalpies on average without the coupling, and 0.03 below with it. The coupling's change in the states at the Fermi level is only rough, above all near a band's edge, since its tetrahedra aren't corrected for the bands' curvature.", "The relaxed crystal is itself among the listed phases, one from the Materials Project, and the Materials Project or the COD lists a sample in its space group.", "The magnetic order is undecided, since the lowest states are too close to rank with confidence."]}, "run_times": {"relaxation_and_ground_state": ["The learned potential PET-MAD, first guess at the structure, which DFT may not use (34 atoms): 13 s on 4 vCPUs (AMD EPYC).", "r²SCAN single point, 19 runs (34 atoms, spin-polarised): from 1.7 min to 12 min (both of those: 54 k-points, light settings) on 16 vCPUs (AMD EPYC), summing to 1.9 h.", "r²SCAN single point, 3 runs (spin-polarised, light settings): from 9.4 min (34 atoms, 54 k-points) to 13 min (68 atoms, 36 k-points) on 32 vCPUs (AMD EPYC), summing to 33 min.", "r²SCAN relaxation, 2 runs (spin-polarised, 5 steps): 61 s (34 atoms, 54 k-points) and 4.3 min (68 atoms, 36 k-points) on 16 vCPUs (AMD EPYC).", "r²SCAN single point, 53 runs: from 16 s (34 atoms, 54 k-points, light settings) to 7.2 min (34 atoms, 54 k-points, spin-polarised, light settings) on 16 vCPUs (AMD EPYC), summing to 1.9 h.", "r²SCAN single point, with its SCF unconverged (68 atoms, 36 k-points, spin-polarised, light settings): 30 min on 16 vCPUs (AMD EPYC).", "r²SCAN single point with band energies (68 atoms, 64 k-points, bands at 42 k-points, spin-polarised): 14 min on 16 vCPUs (AMD EPYC).", "r²SCAN single point with density of states (68 atoms, 18 k-points, 144-point k-mesh for the density of states, spin-polarised): 5.8 min on 16 vCPUs (AMD EPYC).", "r²SCAN+SOC single point with density of states (68 atoms, 18 k-points, 144-point k-mesh for the density of states): 1.9 h on 32 vCPUs (AMD EPYC).", "Together these used 154 vCPU-hours."]}}